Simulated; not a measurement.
{"series": "On amorphous SiO₂ with 1.4 free OH per nm², one Si atom takes one OCH₃ after another", "what_changes": "their number", "about": "These values are gathered from the members' own records, and the series may have further members that aren't given here. A pair of members is compared in the methods that have both. The methods disagree on it if two put it in opposite orders, each by more than any stated margin, and it's otherwise too close to tell if one is within that margin. Signs are counted likewise. A percentage is null where the mean size is within the margin. Agreement between methods doesn't show that they're right.", "quantities": [{"quantity": "the energy to take up the last ligand from its acid, in eV", "methods_and_checks": ["A model of a step in thermal atomic layer etching. Materials and reagents are varied systematically, so this pair needn't be a known or workable etch. Each value is the energy of its equation's right side less the left, so a large positive one is a very unfavourable step. What isn't in square brackets is a gas. Each gas is the one written molecule, though some would condense or form dimers, as those of Al and Ga do strongly. Plane-wave PAW DFT, with no zero-point terms. Learned potentials proposed the structures, r²SCAN+rVV10 converged them, and any other method is a single point on those. RPBE has no dispersion term, so can put a state that dispersion binds, as it does a large adsorbed molecule, far too high. This sort missed our check against whether acetylacetone etches oxide powders continuously, a little or not at all, which tests only an order. Over 9 cases, the energy of an atom's whole removal from one flat face in r²SCAN+rVV10 put 7 of 20 like pairs (35%) in the measured order, where the mark was 75% and chance gives 50%. So these energies alone don't tell which oxides an acid etches. No other acid was tested. Split afterwards, 4 of 6 pairs of one valence were right, but only 3 of the other 14. The likely reason is that these energies lack the entropy of the gas that is used up, and so favour a metal that takes more ligands. With two or more ligands on the atom, one search alone can miss a far lower form. "], "members": [{"member": "1", "note": "[surface] + CH₃OH → [Si with 1 OCH₃, 1 H]. The reacting Si is in a strained three-membered ring, so it's probably more reactive than most of a silica surface. The whole face can rebuild to a lower form. Its own record lists a doubt.", "r²SCAN+rVV10": -1.93, "HSE06-D3(BJ)": -1.9, "rev-vdW-DF2": -1.69, "RPBE": -0.93, "ωB97M-V": -1.85}, {"member": "2", "note": "[Si with 1 OCH₃, 1 H] + CH₃OH → [Si with 2 OCH₃, 2 H]. With 2 OCH₃, 1 of the surface's own O has changed site. That state's energy includes this, on which the methods can differ much. By a learned potential, the surface with 2 OCH₃ on its Si atom and 2 H on its O atoms is metastable by about 1.4 eV. The reacting Si is in a strained three-membered ring, so it's probably more reactive than most of a silica surface. The whole face can rebuild to a lower form. Its own record lists a doubt.", "r²SCAN+rVV10": -1.09, "HSE06-D3(BJ)": -1.02, "rev-vdW-DF2": -0.96, "RPBE": -0.5, "ωB97M-V": -1.07}, {"member": "3", "note": "[Si with 2 OCH₃, 2 H] + CH₃OH → [Si with 3 OCH₃, 3 H]. With 2 OCH₃, 1 of the surface's own O has changed site. That state's energy includes this, on which the methods can differ much. With 3 OCH₃, 1 proton lies under the surface, and no way there was calculated. So that state's energy isn't that of binding on top. With 3 OCH₃, 1 of the surface's own O has changed site. That state's energy includes this, on which the methods can differ much. With 3 OCH₃, the Si atom has moved 2.7 Å from its site, and is already partly removed. By a learned potential, the surface with 2 OCH₃ on its Si atom and 2 H on its O atoms is metastable by about 1.4 eV. The reacting Si is in a strained three-membered ring, so it's probably more reactive than most of a silica surface. The whole face can rebuild to a lower form. Its own record lists a doubt.", "r²SCAN+rVV10": -0.96, "HSE06-D3(BJ)": -0.88, "rev-vdW-DF2": -0.93, "RPBE": -0.61, "ωB97M-V": -0.93}, {"member": "4", "note": "[Si with 3 OCH₃, 3 H] + CH₃OH → [Si with 4 OCH₃, 4 H]. With 3 OCH₃, 1 proton lies under the surface, and no way there was calculated. So that state's energy isn't that of binding on top. With 3 OCH₃, 1 of the surface's own O has changed site. That state's energy includes this, on which the methods can differ much. With 3 OCH₃, the Si atom has moved 2.7 Å from its site, and is already partly removed. With 4 OCH₃, 1 of the surface's own O has changed site. That state's energy includes this, on which the methods can differ much. With 4 OCH₃, the Si atom has moved 4.4 Å from its site, and is already partly removed. By a learned potential, the surface with 4 OCH₃ on its Si atom and 4 H on its O atoms is metastable by about 1.2 eV. The reacting Si is in a strained three-membered ring, so it's probably more reactive than most of a silica surface. The whole face can rebuild to a lower form. Its own record lists a doubt.", "r²SCAN+rVV10": -0.39, "HSE06-D3(BJ)": -0.42, "rev-vdW-DF2": -0.38, "RPBE": 0.14, "ωB97M-V": -0.41}], "agreement": {"margin": 0.03, "all methods but RPBE": {"on_each_member's_sign": {"agree": 4, "disagree": 0}, "on_each_pair's_order": {"agree": 5, "disagree": 0, "too_close_to_tell": 1}}, "all methods": {"on_each_member's_sign": {"agree": 3, "disagree": 1}, "on_each_pair's_order": {"agree": 5, "disagree": 1}}, "HSE06-D3(BJ) against r²SCAN+rVV10": {"on_each_member's_sign": {"agree": 4, "disagree": 0}, "on_each_pair's_order": {"agree": 6, "disagree": 0}, "mean_difference": 0.0375, "mean_absolute_difference_as_percent_of_the_mean_size": 4.8, "mean_absolute_difference_in_changes_between_members_as_percent_of_their_mean_size": 7.8}, "rev-vdW-DF2 against r²SCAN+rVV10": {"on_each_member's_sign": {"agree": 4, "disagree": 0}, "on_each_pair's_order": {"agree": 5, "disagree": 0, "too_close_to_tell": 1}, "mean_difference": 0.103, "mean_absolute_difference_as_percent_of_the_mean_size": 9.4, "mean_absolute_difference_in_changes_between_members_as_percent_of_their_mean_size": 16.6}, "ωB97M-V against r²SCAN+rVV10": {"on_each_member's_sign": {"agree": 4, "disagree": 0}, "on_each_pair's_order": {"agree": 6, "disagree": 0}, "mean_difference": 0.0275, "mean_absolute_difference_as_percent_of_the_mean_size": 3.4, "mean_absolute_difference_in_changes_between_members_as_percent_of_their_mean_size": 6.5}, "RPBE against r²SCAN+rVV10": {"on_each_member's_sign": {"agree": 3, "disagree": 1}, "on_each_pair's_order": {"agree": 5, "disagree": 1}, "mean_difference": 0.617, "mean_absolute_difference_as_percent_of_the_mean_size": 56.5, "mean_absolute_difference_in_changes_between_members_as_percent_of_their_mean_size": 42.3}}}]}